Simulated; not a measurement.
{"formula": "MgFe2PdO6", "space_group": "R3", "property": "band gap", "method": {"name": "HSE06, without phonons or spin–orbit coupling", "program": "dft", "known_error": "In our tests on 44 magnetic insulators of 3d metals, HSE06 missed the measured gap, mostly an edge of absorption, by 0.7 eV on average, and was usually too wide."}, "notes": ["Whether the gap is direct is judged in the zone of the magnetic cell, which is twice as large as the crystal's primitive cell and folds its bands.", "Excitations within a partly filled d shell can absorb light far below this gap.", "The remaining notes are on the crystal's structure and ground state.", "r²SCAN+U can choose the wrong magnetic order, or give one to a crystal that really has none."], "values": {"band_gap_eV": 2.73, "gap_type": "indirect, but nearly direct", "least_direct_gap_eV": 2.76, "sizes_of_the_largest_moments_within_atomic_spheres_μB": {"Fe": 3.97, "O": 0.17}}, "structure": {"cell": {"a": 5.089, "c": 13.796}, "sites": [["Mg", "3a", 0, 0, 0], ["Fe", "3a", 0, 0, 0.2067], ["Fe", "3a", 0, 0, 0.493], ["Pd", "3a", 0, 0, 0.6968], ["O", "9b", 0.03, 0.3561, 0.7712], ["O", "9b", 0.0375, 0.6759, 0.2694]], "relaxed_in": "r²SCAN+U (U = 2.5 eV on Fe)", "starting_structure": "a calculated one, made by putting other elements into a structure from the Materials Project or the Crystallography Open Database and relaxing it with the learned potential PET-OMat"}, "ground_state": {"method": "r²SCAN+U", "program": "dft", "energy_above_hull_meV_per_atom": 34, "band_gap_eV": 1.63, "magnetic_order": "antiferromagnetic"}, "run_times": {"this_property": ["HSE06 single point with band energies (20 atoms, 32 k-points, bands at 4 k-points, spin-polarised): 2.2 min on 16 vCPUs (Intel Xeon)."]}}